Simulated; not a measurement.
{"formula": "Hf3CoAl3Ge2", "space_group": "P-62m", "property": "Bader charges", "method": {"name": "r²SCAN, with Bader's analysis of the density", "program": "our DFT code", "known_error": "In our tests on over 100 crystals, our DFT code's and VASP's mean charges of an element differed by 0.01 e in the median, and by about 0.3 e at most, in perchlorates, where our DFT code's match a calculation with all the electrons."}, "notes": ["A Bader charge is not an oxidation state: in a salt it's usually smaller, and in an alloy it also counts how the atoms share the space.", "Our own script averages the atoms' charges, and gives any maximum of the density on a bond between two like atoms of a non-metal or metalloid to those atoms.", "Electrons between the atoms, as in an electride, count as an atom's unless the density has a maximum there.", "The values leave out spin–orbit coupling.", "The remaining notes are on the crystal's structure and ground state.", "r²SCAN puts the magnetic metals Cr, Fe and Co too low in energy beside many of their compounds, so one that has been made can seem unstable, most of all where that element is among its competing phases.", "r²SCAN can give a metal moments that are too large, or that the real one lacks, and can choose the wrong order."], "values": {"mean_charges_e": {"Hf": 1.38, "Co": -3.55, "Al": 1.37, "Ge": -2.36}, "mean_basin_volumes_Å3": {"Hf": 15.1, "Co": 25.1, "Al": 8.9, "Ge": 25.6}}, "structure": {"cell": {"a": 6.664, "c": 3.853}, "sites": [["Hf", "3f", 0.39, 0, 0], ["Co", "1a", 0, 0, 0], ["Al", "3g", 0.7658, 0, 0.5], ["Ge", "2d", "1/3", "2/3", 0.5]], "relaxed_in": "r²SCAN", "starting_structure": "a calculated one from the Alexandria database"}, "ground_state": {"method": "r²SCAN", "program": "our DFT code", "energy_above_hull_meV_per_atom": 25, "magnetic_order": "ferromagnetic"}, "run_times": {"this_property": ["Our DFT code, r²SCAN single point with Bader charges (9 atoms, 832 k-points, spin-polarised): 3.3 min on 4 vCPUs (Intel Xeon)."]}}